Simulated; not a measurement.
{"formula": "Ni2Pd4Cu3", "space_group": "C2/m", "property": "orbital make-up of the electronic states", "method": {"name": "r²SCAN, with Löwdin's projections of the states", "program": "our DFT code", "known_error": "In our tests on 61 crystals, our DFT code and VASP agreed within 0.05 eV on a centre and 1 point on a share nine times in ten, but another choice of orbitals often changes a share by 10 to 60% of itself, and typically moves a centre by 0.1 eV, or by 0.3 for an early metal's d and 0.7 for a metal's p."}, "notes": ["Our DFT code projects the states on free atoms' orbitals, made orthogonal by Löwdin's method, and our own script averages over energy, so counts and shares are approximate.", "A shell's centre is the mean energy of the middle 80% of its filled states, over all its element's atoms, and its marks are the means around their 10% and 90% points. Its count includes its share of the bonds, so a formally empty shell has one too.", "Energies are from the Fermi level, and states are counted down to −12 eV. A shell may have gaps between its marks, so its centre is a mean and needn't be a level. Weight in a distant band can pull a mark far out, and the centre too.", "Densities of states are of both spins, and are converged to about 5%, except beside narrow peaks and in dips. Those at the Fermi level are averaged over about 0.1 eV, so beside a steep edge they take in its tail.", "The rest of the states lies in shells that aren't named, such as most elements' outer s, or in no orbital, as between the atoms. Most metals' empty p shells aren't projected on, so their neighbours' counts and shares take in part of that weight.", "The remaining notes are on the crystal's structure and ground state.", "r²SCAN can give a metal moments that are too large, or that the real one lacks, and can choose the wrong order."], "caution": "The crystal's structure or ground state is in some doubt; see the notes after the results.", "values": {"filled_shells": {"Ni 3d": {"electrons_per_atom": 8.8, "centre_eV": -1.95, "lower_mark_eV": -3.9, "upper_mark_eV": -0.5}, "Pd 4d": {"electrons_per_atom": 9.4, "centre_eV": -2.83, "lower_mark_eV": -4.9, "upper_mark_eV": -0.7}, "Cu 3d": {"electrons_per_atom": 9.8, "centre_eV": -2.32, "lower_mark_eV": -4.0, "upper_mark_eV": -1.0}}, "states_at_the_fermi_level_per_eV_per_atom": 0.6, "mean_states_per_eV_per_atom_in_ranges_from_the_fermi_level": {"−1.5 to 0 eV": 1.85, "−0.3 to 0 eV": 0.77, "0 to 0.3 eV": 0.55, "0 to 1.5 eV": 0.41}, "shares_at_the_fermi_level_percent": {"Ni 3d": 40, "Pd 4d": 32, "Cu 3d": 10, "the rest": 18}, "states_at_the_fermi_level_per_eV_per_atom_of_its_element": {"Ni 3d": 1.09, "Pd 4d": 0.43, "Cu 3d": 0.18}}, "structure": {"cell": {"a": 13.073, "b": 2.684, "c": 8.652, "beta": 129.38}, "sites": [["Ni", "4i", 0.2913, 0, 0.9323], ["Pd", "4i", 0.0378, 0, 0.7377], ["Pd", "4i", 0.3309, 0, 0.6775], ["Cu", "2a", 0, 0, 0], ["Cu", "4i", 0.3669, 0, 0.4004]], "relaxed_in": "r²SCAN", "starting_structure": "a calculated one from the Alexandria database"}, "ground_state": {"method": "r²SCAN", "program": "our DFT code", "energy_above_hull_meV_per_atom": 79, "magnetic_order": "ferromagnetic", "kind_of_order_is_decided_in_this_method": false}, "notes_on_the_results": {"notes": ["Within 1.5 eV of the Fermi level the density of states, per eV and atom and averaged over about 0.1 eV, is highest (2.46) at −1.30 eV. Within 1.5 eV of the Fermi level it is lowest (0.26) at the upper end of that range.", "The remaining notes are on the crystal's structure and ground state.", "The magnetic order is undecided, since the lowest states are too close to rank with confidence."]}, "run_times": {"this_property": ["Our DFT code, r²SCAN single point with density of states (9 atoms, 14×14×14 k-mesh, 25×25×25 k-mesh for the density of states, spin-polarised): 16 min on 16 vCPUs (Intel Xeon)."]}}